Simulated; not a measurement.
{"formula": "MoTe2", "space_group": "R3m", "property": "core-level binding energy in X-ray photoemission", "of": {"line": "Te 3d5/2"}, "method": {"name": "HSE06 without the valence electrons' spin–orbit coupling, with a core electron taken out of one atom in a supercell of 36 atoms, and the valence electrons relaxed (ΔSCF)", "program": "dft", "known_error": "In our tests without moments, this calculation in HSE06 put 15 measured lines of elements past Ti too low by 0.4 to 2.8 eV, so only differences between one element's crystals should be set against measurements."}, "notes": ["The hole leaves the supercell charged. The DFT code adds 0.15 eV for its periodic images, with the electrons' permittivity of 8.6 to 18.9 that it gives in r²SCAN.", "Counted from the valence band's top, an energy tells as much of that top as of the atom's charge, and a spectrum that is counted from the Fermi level would lie higher.", "If the valence band's top is mainly of the p states of Te, spin–orbit coupling would raise it, and the energy with it, by tenths of an eV.", "The sites of Te are numbered as the structure lists them, and a value without a site is the mean over its atoms.", "The energies are the calculation's own, with no measured line to set their scale. In the supercell, the DFT code's search for a lower state of the electrons was off. Satellites, vibrations and surfaces are left out.", "The remaining notes are on the crystal's structure and ground state.", "Without spin–orbit coupling, a narrow gap in r²SCAN+rVV10 of a compound of Sb, Te, Hg or Tl can be too wide as well as too narrow."], "values": {"binding_energy_from_the_valence_band_top_eV": 569.34, "binding_energy_from_the_valence_band_top_by_site_eV": {"Te1": 569.34, "Te2": 569.33}, "counted_from": "the valence band's top"}, "structure": {"cell": {"a": 3.546, "c": 21.336}, "sites": [["Mo", "3a", 0, 0, 0], ["Te", "3a", 0, 0, 0.2494], ["Te", "3a", 0, 0, 0.4174]], "relaxed_in": "r²SCAN+rVV10", "starting_structure": "a calculated one from the Alexandria database"}, "ground_state": {"method": "r²SCAN+rVV10", "program": "dft", "energy_above_hull_meV_per_atom": 0, "magnetic_order": "none"}, "notes_on_the_results": {"notes": ["The same calculation in plain r²SCAN gives a mean of 572.19 eV. Part of that difference is the core's own, and alike in all of the element's crystals.", "The energies include +0.08 eV, by which a finer search of the k-points moves their zero in the ground state's own functional."]}, "run_times": {"this_property": ["HSE06 single point (3 atoms, 96 k-points): 10 s on 16 vCPUs (AMD EPYC).", "r²SCAN DFPT permittivity and Born charges with their ground state (3 atoms, 400 k-points, further k-points of its own for the field's response): 31 s on 4 vCPUs (AMD EPYC).", "pydefect, image-charge correction: 1 s on 4 vCPUs (Intel Xeon).", "HSE06 ΔSCF core-level binding energy from a ground state and a spin-polarised core-hole run, 2 runs (36 atoms, 8 k-points): 37 min each on 32 vCPUs (AMD EPYC).", "r²SCAN+rVV10 single point (3 atoms, 96 k-points): 5 s on 4 vCPUs (AMD EPYC).", "r²SCAN single point (3 atoms, 96 k-points): 8 s on 4 vCPUs (AMD EPYC).", "r²SCAN ΔSCF core-level binding energy from a ground state and a spin-polarised core-hole run, 2 runs (36 atoms, 8 k-points): 2.2 to 2.3 min each on 16 vCPUs (AMD EPYC).", "Together these used 41 vCPU-hours."]}}